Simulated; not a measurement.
{"formula": "Ag5SbS4Br2", "space_group": "Amm2", "property": "relaxed structure and formation energy", "method": {"name": "r²SCAN", "program": "dft", "known_error": "On compounds other than oxides and halides in our tests, it missed measured formation enthalpies by 0.06 eV per atom and volumes by 1.6% on average. Its competing phases and elements may have used any of our builds. Put on one zero, their energies agreed within 0.13 meV per atom in nine of ten, but about one magnetic run in fifty ended in another state."}, "notes": ["A learned potential took the relaxation's first steps, and DFT finished it. No distortion of lower symmetry was looked for, except any that an order of spins or orbitals brings, so the crystal may be unstable against one.", "The values with spin–orbit coupling rest on a further run, with no atom moved. All the others leave it out.", "The hull is built from a list of measured and predicted phases of these elements, in the same method. Most of those were relaxed by a learned potential and then loosely by DFT, which in a few left the potential's cell as it was.", "In our tests the cohesive energies of 22 transition metals missed by 0.4 eV per atom on average, and a compound carries its elements' errors in proportion.", "A label such as Ag1 counts that element's sites, in the structure's order.", "Our list of phases has no other structure of this formula, so none was compared.", "r²SCAN puts Cu's and Ag's filled d levels too high, so such a compound's gap is typically 0.6 to 1.1 eV too narrow, and can close."], "structure": {"cell": {"a": 7.771, "b": 11.672, "c": 6.377}, "sites": [["Ag", "2a", 0, 0, 0], ["Ag", "8f", 0.2784, 0.1928, 0.435], ["Sb", "2b", 0.5, 0, 0.028], ["S", "4c", 0.2533, 0, 0.2478], ["S", "4e", 0.5, 0.1649, 0.8086], ["Br", "4d", 0, 0.1685, 0.6975]], "relaxed_in": "r²SCAN", "before_relaxation": {"source": "a calculated one, made by putting other elements into a structure from the Materials Project or the Crystallography Open Database and relaxing it with the learned potential PET-OMat", "space_group": "Amm2", "cell": {"a": 7.776, "b": 11.682, "c": 6.558}, "sites": [["Ag", "2a", 0, 0, 0], ["Ag", "8f", 0.284, 0.1864, 0.4543], ["Sb", "2b", 0.5, 0, 0.042], ["S", "4c", 0.2488, 0, 0.255], ["S", "4e", 0.5, 0.1684, 0.8272], ["Br", "4d", 0, 0.169, 0.7043]]}}, "values": {"formation_energy_eV_per_atom": -0.273, "energy_above_hull_meV_per_atom": 7, "cohesive_energy_eV_per_atom": 2.89, "band_gap_eV": 0.97, "gap_is_direct": false, "least_direct_gap_eV": 0.99, "density_g_per_cm3": 5.45, "volume_Å3_per_atom": 24.1, "magnetic_order": "none", "formation_energy_with_spin_orbit_eV_per_atom": -0.269, "band_gap_with_spin_orbit_eV": 0.96, "least_direct_gap_with_spin_orbit_eV": 0.98, "dimensions_of_bonding": 3, "is_polar": true, "nearest_neighbours_Å": {"Sb–S": 2.37, "Ag–S": 2.52, "Ag–Br": 2.75}, "neighbours": {"Ag1": "2 S at 2.52 Å and 2 Br at 2.76 Å [AgS₂Br₂ tetrahedron, angles 91 to 116°]", "Ag2": "3 S (1 at 2.52, 1 at 2.56 and 1 at 2.96 Å) and 2 Br at 2.75 and 3.10 Å [AgS₃Br₂ square pyramid]", "Sb": "4 S (2 at 2.37 and 2 at 2.38 Å) [SbS₄ tetrahedron]", "S1": "1 Sb at 2.37 Å and 3 Ag (1 at 2.52 and 2 at 2.56 Å)", "S2": "1 Sb at 2.38 Å and 4 Ag (2 at 2.52 and 2 at 2.96 Å)", "Br": "5 Ag (2 at 2.75, 1 at 2.76 and 2 at 3.10 Å)"}, "shortest_distances_of_other_pairs_Å": {"Ag–Ag": 3.44, "Ag–Sb": 3.84}, "lowest_mixture_of_other_formulas": [{"formula": "Ag3SbS3", "space_group": "P2_1/c", "share_of_atoms": 0.486, "formation_energy_eV_per_atom": -0.218, "structure_is_from": "the Materials Project"}, {"formula": "AgBr", "space_group": "Fm-3m", "share_of_atoms": 0.306, "formation_energy_eV_per_atom": -0.456, "structure_is_from": "the Materials Project"}, {"formula": "AgS2", "space_group": "Pa-3", "share_of_atoms": 0.167, "formation_energy_eV_per_atom": -0.08, "structure_is_by_analogy": true}, {"formula": "SbSBr", "space_group": "Pnma", "share_of_atoms": 0.042, "formation_energy_eV_per_atom": -0.508, "structure_is_from": "the Materials Project"}], "energy_above_that_mixture_meV_per_atom": 7}, "notes_on_the_results": {"notes": ["Through its 2 S and 2 Br, Ag1 shares corners with 12 Ag (Ag–S/Br–Ag 92 to 120°) and 2 Sb. Through its 3 S and 2 Br, Ag2 shares edges with 4 Ag, and corners with 8 Ag (Ag–S/Br–Ag 92 to 142°) and 3 Sb. Through its 4 S, Sb shares corners with 14 Ag.", "The formation energy is relative to fcc Ag, rhombohedral Sb, orthorhombic S₈ and solid Br₂.", "No moments survive from a start with parallel spins.", "The band gap is indirect, from a point near k = (0, 1, 0.17) to Γ. The least direct gap lies at Γ. Here k is in the reciprocal axes of the conventional cell."]}, "run_times": {"relaxation_and_ground_state": ["The learned potential PET-MAD, first guess at the structure, which DFT may not use (12 atoms): 9 s on 4 vCPUs (Intel Xeon).", "r²SCAN single point, 4 runs (12 atoms): from 14 s (48 k-points) to 35 s (192 k-points) on 4 vCPUs (Intel Xeon), summing to 91 s.", "r²SCAN relaxation (12 atoms, 72 k-points, 6 steps): 12 s on 16 vCPUs (Intel Xeon).", "r²SCAN single point with band energies (12 atoms, 72 k-points, bands at 106 k-points): 13 s on 16 vCPUs (Intel Xeon).", "r²SCAN single point with band energies (12 atoms, 72 k-points, bands at 25 k-points): 27 s on 4 vCPUs (Intel Xeon).", "r²SCAN+SOC single point with band energies (12 atoms, 48 k-points, bands at 13 k-points): 20 s on 16 vCPUs (Intel Xeon).", "Together these used 20 vCPU-minutes."]}}